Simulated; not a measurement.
{"formula": "LaCuOS", "space_group": "P4/nmm", "property": "point defect", "of": {"defect": "Mg on Cu's site"}, "method": {"name": "HSE06 supercell at one k-point, with the atoms held where r²SCAN left them after a search in PBEsol, and corrected for its size", "program": "VASP 6.6.1, with our DFT code for the band gap and the permittivities, and pydefect 0.10.1 for the correction"}, "notes": ["Charges from +1 to −1 were calculated, in a supercell of 64 atoms whose images lie 11.3 Å apart. There, at one mean-value k-point, away from Γ, VASP relaxed eleven defect structures with PBEsol, and then, with r²SCAN, the best at each charge that the defect held. A relaxation stops, often at its first step in the second functional, once it is predicted to gain under 4 meV more in the first or 8 meV in the second, and that gain is counted. One that runs out of steps may have up to 50 meV left. The size correction (after Kumagai and Oba) uses a static permittivity of 17 to 23 by axis.", "This Mg has its usual valence at a charge of +1, so at −1 the last electrons may be trapped on the host's atoms beside it, or lie in its own 3s shell. Only the nearest neighbours are listed, so longer bonds may be left out.", "The remaining notes are on the crystal's structure and ground state.", "r²SCAN puts Cu's and Ag's filled d levels too high, so such a compound's gap is typically 0.6 to 1.1 eV too narrow, and can close."], "caution": "Some of these results are doubtful; see the notes after them.", "values": {"host_band_gap_eV": 2.89, "stable_charges": null, "transition_levels": [{"charges": "+1/-1", "above_valence_band_eV": null, "below_conduction_band_eV": null}]}, "structure": {"origin_choice": 2, "cell": {"a": 3.98, "c": 8.536}, "sites": [["La", "2c", 0.25, 0.25, 0.3515], ["Cu", "2a", 0.75, 0.25, 0], ["O", "2b", 0.75, 0.25, 0.5], ["S", "2c", 0.25, 0.25, 0.8419]], "relaxed_in": "r²SCAN", "starting_structure": "a measured one from the Crystallography Open Database"}, "ground_state": {"method": "r²SCAN", "program": "our DFT code", "energy_above_hull_meV_per_atom": 0, "magnetic_order": "none"}, "notes_on_the_results": {"notes": ["VASP then ran HSE06 on two of the defect's structures and on the perfect cell, with the atoms held. Those are the states that were stable in r²SCAN or might become so, and the hybrid hasn't tested any other charge. The valence-band top is the perfect cell's highest level, moved by r²SCAN's step from its k-point to the true top, and the gap of 2.9 eV is HSE06's by our DFT code.", "As the Fermi level rises through the gap, the defect's charge seems to go from +1 to −1. (+1/−1) isn't settled: at a charge of 0, the search for a trapped electron found only one that has at most a quarter of its orbital on any one atom, and whose depth this method can't give. Whatever that state's energy, the charges +1 and −1 cross 2.60 eV above the valence-band top and 0.29 eV below the conduction-band bottom, so the donor level is at least that deep. The charge of −1 may not be stable at all, since the state at a charge of 0 may lie lower.", "Counting from the valence-band top, the study from r²SCAN's energies, in the same gap, has (+1/−1) unsettled at 2.51 eV.", "At a charge of +1, it has 4 S at 2.40 Å and 4 Cu at 2.92 Å, where Cu had 4 S at 2.40 Å and 4 Cu at 2.81 Å. At a charge of −1, it has 4 S at 2.47 to 2.61 Å and 3 Cu at 2.64 to 2.87 Å, where Cu had 4 S at 2.40 Å and 4 Cu at 2.81 Å (of which 2 Cu are now 3.09 to 3.24 Å away), and lies 0.4 Å off the site, and one Cu atom has moved 1.0 Å towards the defect's site.", "Much of the conduction-band bottom lies on La, whose 4f levels r²SCAN misplaces, so the defect's levels are less sure than usual. At a charge of −1 the extra electrons spread widely from each of the search's usual starting structures that settled in PBEsol, whose conduction band lies too low. So four distorted starting structures were relaxed again at a k-point where that band lies 0.33 eV higher. The lowest structure that kept those electrons localised was relaxed in r²SCAN at the usual k-point, and kept them there too.", "HSE06 often makes so wide a gap too narrow, by a few tenths of an eV or, in the widest, by over 2 eV, so levels may lie further from one edge or both than is given, and one just inside the true gap may be missed."], "on_the_method": {"known_error": "Twenty donors' levels were 0.13 eV from measured ones on average, but the eight deeper than 0.1 eV were 0.3 off and the worst 1.2."}}, "run_times": {"this_property": ["Our DFT code, r²SCAN single point (8 atoms, 64 k-points): 6 s on 4 vCPUs (AMD EPYC).", "Our DFT code, HSE06 single point (8 atoms, 64 k-points): 16 s on 16 vCPUs (AMD EPYC).", "Our DFT code, r²SCAN single point with band energies (8 atoms, 128 k-points, bands at 4 k-points): 6 s on 4 vCPUs (AMD EPYC).", "Our DFT code, r²SCAN DFPT Γ-point phonons, permittivity and Born charges with their ground state (8 atoms, 100 k-points, further k-points of its own for the field's response): 33 s on 16 vCPUs (AMD EPYC).", "pydefect, finite-size charge corrections, 16 runs: 2 to 4 s each on 4 vCPUs, summing to 44 s.", "Its runs, timed or not, include those on the perfect crystal, and the semilocal search for the defect's structures."]}}